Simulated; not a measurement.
{"reaction": "Zn(hfac)2 + H2O → Zn(OH)(hfac) + Hhfac", "what": "Exchange of hfac in bis(hexafluoroacetylacetonato)zinc with H2O, in the gas", "ligands": {"hfac": "hexafluoroacetylacetonato", "OH": "hydroxo"}, "about": "Each species is calculated as one uncharged molecule in vacuum, in its lowest form found, whatever its form in a real solid, liquid or vapour. Molecules are chosen to fill series, and some have never been made.", "series": ["Exchange of hfac in M(hfac)2 with H2O, in the gas", "Exchange of X in ZnX2 with H2O, in the gas"], "method": {"program": "The DFT code, in Gaussian basis sets, with all electrons and scalar relativity (X2C).", "structures": "Shapes, conformers and spins were searched with the learned potential OrbMol-v2. The lowest few of each spin were then relaxed in PBE0-D3(BJ), which also gave the harmonic vibrations. That used x2c-TZVPPall on C and H, and the energies' basis on other atoms.", "energies": "Single points on those structures, each with a search for lower electronic states, in x2c-TZVPPall (quadruple zeta from K on) with added diffuse functions, and with no counterpoise correction. Open shells are unrestricted, and so is a singlet where that lowers it. Each species has the spin that is lowest in ωB97M-V, which is the main method. ωB97M(2) is a double hybrid.", "thermal_terms": "An ideal gas at 1 bar, of rigid rotors with PBE0-D3(BJ)'s unscaled harmonic vibrations. The entropy of modes under about 100 cm⁻¹ is damped by Grimme's formula. Only one conformer counts, so entropies and free energies of floppy molecules are rough. All the methods share these terms, and the spin–orbit shift.", "charges_and_bond_orders": "Intrinsic charges and spin populations come from the DFT code's own form of intrinsic atomic orbitals, and bond orders are Wiberg–Mayer indices in similar orbitals.", "spin_orbit_coupling": "Only degenerate radicals' first-order lowering is counted, from their PBE0 orbitals, or for a free atom from the DFT code's built-in PBE atom."}, "check_against_measurements": "This reaction counts as unchecked, as the check had too few cases like it. On 30 measured exchange enthalpies (nearly all the mean, per ligand, of replacing all of a centre's halides, methyls or hydrides with HF or water), ωB97M-V is off by a mean of 5 kJ/mol (11%), and passes the marks that were set beforehand.", "check_of_the_search": "Of 139 random reactions that were searched again, with 2.5 times the effort and other random starts, 0 of 263 species and 2 of 32 saddles came out over 4 kJ/mol lower. The largest fall in a barrier was 41 kJ/mol (13%). The reaction enthalpies moved by a mean of 0.1 kJ/mol (0.04%). That leaves out 1 whose repeat hadn't ended.", "products_less_reactants": {"enthalpy_at_298_K_kJ_per_mol": {"ωB97M-V": 109.1, "PBE0-D3(BJ)": 107.2, "r²SCAN-D4": 110.5, "ωB97M(2)": 112.0}, "agreement": "The 4 values agree on its sign. They span 5 kJ/mol, or 4% of ωB97M-V's.", "its_parts_kJ_per_mol": {"ωB97M-V electronic energy": 108.8, "spin–orbit shift": 0.0, "PBE0-D3(BJ) zero-point energy": 5.5, "heating to 298 K": -5.2}, "PBE0-D3(BJ)_entropy_at_298_K_J_per_mol_K": 62, "ωB97M-V_Gibbs_energy_at_1_bar_kJ_per_mol": {"298 K": 90, "500 K": 76, "700 K": 62}, "D3(BJ)_dispersion's_part_of_PBE0's_value_kJ_per_mol": 7.2}, "barrier": {"path": "One step, in the reactant's spin, in which one molecule of the co-reactant binds to the centre, and passes a hydrogen to the leaving ligand's donor atom. No other mechanism was searched, and one may be faster. Any complex of the two reactants isn't calculated here. Where a Lewis acid meets a base such as NH3 or H2O, the barrier from their complex can be higher by 100 kJ/mol or more.", "no_result": "In 32 tries the learned potential OrbMol-v2 found no saddle point that joins these reactants and products. That doesn't show that there is none."}, "species": [{"species": "Zn(hfac)2", "name": "bis(hexafluoroacetylacetonato)zinc", "formula": "C10H2F12O4Zn", "spin": "singlet", "starts_relaxed": {"by the learned potential": 32, "by DFT, until clearly higher": 3}, "in_PBE0-D3(BJ)": {"bonds_to_the_centre": [{"ligand": "hfac", "count": 2, "binds": "by 2 of its 2 possible donor atoms", "distances_Å": {"Zn–O": [1.941, 1.941]}, "sum_of_those_bonds'_orders": 0.41, "ligand's_intrinsic_charge_e": -0.77}], "angles_degrees": {"O–Zn–O": [95, 117]}, "centre's_charge_e": {"intrinsic": 1.55, "Bader": 1.41}, "dipole_moment_D": 0.0, "highest_filled_level_eV": -8.37, "orbital_gap_eV": 5.12, "zero_point_energy_kJ_per_mol": 354.7, "entropy_at_298_K_J_per_mol_K": 717, "strongest_harmonic_infrared_bands_[cm⁻¹,km/mol]": [[1205, 839], [1243, 1008], [1282, 915], [1531, 686], [1695, 977]], "atoms_Å": "Zn 0.000 0.000 0.000; F -1.407 4.135 -1.451; C -2.073 3.100 -1.957; F -3.361 3.431 -2.028; F -1.633 2.883 -3.195; C -1.830 1.850 -1.092; O -0.619 1.532 -1.020; C -2.926 1.224 -0.503; C -2.805 0.090 0.294; C -4.080 -0.525 0.898; F -3.994 -0.528 2.227; F -5.181 0.144 0.557; F -4.216 -1.782 0.483; O -1.764 -0.535 0.610; H -3.907 1.635 -0.672; F 2.047 -3.832 -1.520; C 2.817 -2.746 -1.502; F 4.036 -3.110 -1.104; F 2.911 -2.277 -2.744; C 2.192 -1.678 -0.587; O 1.043 -1.330 -0.954; C 2.925 -1.225 0.506; C 2.443 -0.262 1.388; C 3.335 0.171 2.566; F 3.579 1.478 2.490; F 4.504 -0.468 2.583; F 2.713 -0.073 3.717; O 1.339 0.334 1.365; H 3.906 -1.636 0.676"}}, {"species": "H2O", "name": "water", "formula": "H2O", "smiles": "O", "spin": "singlet"}, {"species": "Zn(OH)(hfac)", "name": "(hexafluoroacetylacetonato)(hydroxo)zinc", "formula": "C5H2F6O3Zn", "spin": "singlet", "starts_relaxed": {"by the learned potential": 32, "by DFT, until clearly higher": 3}, "in_PBE0-D3(BJ)": {"bonds_to_the_centre": [{"ligand": "OH", "count": 1, "distances_Å": {"Zn–O": 1.775}, "bond_order": 0.51, "relaxed_force_constant_N_per_m": 352, "ligand's_intrinsic_charge_e": -0.73}, {"ligand": "hfac", "count": 1, "binds": "by 2 of its 2 possible donor atoms", "distances_Å": {"Zn–O": [1.938, 1.944]}, "sum_of_those_bonds'_orders": 0.41, "ligand's_intrinsic_charge_e": -0.77}], "angles_degrees": {"O–Zn–O": [93, 130, 137]}, "centre's_charge_e": {"intrinsic": 1.5, "Bader": 1.32}, "dipole_moment_D": 1.91, "highest_filled_level_eV": -8.24, "orbital_gap_eV": 4.98, "zero_point_energy_kJ_per_mol": 211.9, "entropy_at_298_K_J_per_mol_K": 522, "strongest_harmonic_infrared_bands_[cm⁻¹,km/mol]": [[1206, 504], [1244, 487], [1281, 471], [1523, 340], [1705, 411]], "atoms_Å": "Zn 0.000 0.000 0.000; O -1.297 -0.066 1.210; H -1.148 -0.710 1.902; F 4.406 -1.342 -0.153; C 3.721 -1.545 -1.276; F 4.524 -1.278 -2.305; F 3.385 -2.831 -1.336; C 2.452 -0.674 -1.279; O 1.689 -0.912 -0.311; C 2.277 0.251 -2.302; C 1.154 1.071 -2.367; C 1.032 2.069 -3.532; F 2.076 2.014 -4.358; F -0.067 1.809 -4.236; F 0.945 3.309 -3.057; O 0.181 1.114 -1.575; H 3.031 0.336 -3.065"}}, {"species": "Hhfac", "name": "hexafluoroacetylacetone (enol)", "formula": "C5H2F6O2", "smiles": "O=C(/C=C(\\O)C(F)(F)F)C(F)(F)F", "spin": "singlet"}], "run_times": ["search over shapes, conformers and spins, with the learned potential OrbMol-v2, 4 runs (3 to 29 atoms): 13 to 180 s each on 4 vCPUs (AMD EPYC, Intel Xeon).", "PBE0-D3(BJ) relaxations and vibrations, in the DFT code (29 atoms): 2,930 s on 16 vCPUs (AMD EPYC).", "single points in four functionals, with PBE0's charges and bond orders, in the DFT code (29 atoms): 302 s on 16 vCPUs (AMD EPYC).", "PBE0-D3(BJ) relaxations and vibrations, in the DFT code (3 atoms): 7 s on 4 vCPUs (AMD EPYC).", "single points in four functionals, with PBE0's charges and bond orders, in the DFT code (3 atoms): 13 s on 4 vCPUs (AMD EPYC).", "PBE0-D3(BJ) relaxations and vibrations, in the DFT code, 2 runs (15 to 17 atoms): 81 to 683 s each on 8 vCPUs (AMD EPYC).", "single points in four functionals, with PBE0's charges and bond orders, in the DFT code, 2 runs (15 to 17 atoms): 58 to 226 s each on 8 vCPUs (AMD EPYC).", "search for the saddle point, with the learned potential OrbMol-v2 (32 atoms): 1,471 s on 4 vCPUs (Intel Xeon)."]}